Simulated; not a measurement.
{"formula": "TaCoB3", "space_group": "Cmcm", "property": "orbital make-up of the electronic states", "method": {"name": "r²SCAN, with Löwdin's projections of the states", "program": "our DFT code", "known_error": "In our tests on 61 crystals, our DFT code and VASP agreed within 0.05 eV on a centre and 1 point on a share nine times in ten, but another choice of orbitals often changes a share by 10 to 60% of itself, and typically moves a centre by 0.1 eV, or by 0.3 for an early metal's d and 0.7 for a metal's p."}, "notes": ["Our DFT code projects the states on free atoms' orbitals, made orthogonal by Löwdin's method, and our own script averages over energy, so counts and shares are approximate.", "A shell's centre is the mean energy of the middle 80% of its filled states, over all its element's atoms, and its marks are the means around their 10% and 90% points. Its count includes its share of the bonds, so a formally empty shell has one too.", "Energies are from the Fermi level, and states are counted down to −12 eV, or −17 for Ta 5d and B 2p. A shell may have gaps between its marks, so its centre is a mean and needn't be a level. Weight in a distant band can pull a mark far out, and the centre too.", "Densities of states are of both spins, and are converged to about 5%, except beside narrow peaks and in dips. Those at the Fermi level are averaged over about 0.1 eV, so beside a steep edge they take in its tail.", "The rest of the states lies in shells that aren't named, such as most elements' outer s, or in no orbital, as between the atoms. Most metals' empty p shells aren't projected on, so their neighbours' counts and shares take in part of that weight.", "These states are calculated without spin–orbit coupling, which would split Ta 5d.", "The remaining notes are on the crystal's structure and ground state.", "r²SCAN puts the magnetic metals Cr, Fe and Co too low in energy beside many of their compounds, so one that has been made can seem unstable, most of all where that element is among its competing phases."], "values": {"filled_shells": {"Ta 5d": {"electrons_per_atom": 4.0, "centre_eV": -5.08, "lower_mark_eV": -10.7, "upper_mark_eV": -1.2}, "Co 3d": {"electrons_per_atom": 7.8, "centre_eV": -2.45, "lower_mark_eV": -5.1, "upper_mark_eV": -0.8}, "B 2p": {"electrons_per_atom": 2.6, "centre_eV": -6.22, "lower_mark_eV": -10.9, "upper_mark_eV": -3.1}}, "states_at_the_fermi_level_per_eV_per_atom": 0.24, "mean_states_per_eV_per_atom_in_ranges_from_the_fermi_level": {"−1.5 to 0 eV": 0.41, "−0.3 to 0 eV": 0.26, "0 to 0.3 eV": 0.27, "0 to 1.5 eV": 0.32}, "shares_at_the_fermi_level_percent": {"Co 3d": 49, "Ta 5d": 30, "B 2p": 17, "the rest": 3}, "states_at_the_fermi_level_per_eV_per_atom_of_its_element": {"Ta 5d": 0.36, "Co 3d": 0.58, "B 2p": 0.07}}, "structure": {"cell": {"a": 3.178, "b": 17.725, "c": 3.053}, "sites": [["Ta", "4c", 0, 0.077, 0.25], ["Co", "4c", 0, 0.7947, 0.25], ["B", "4c", 0, 0.3701, 0.25], ["B", "4c", 0, 0.4743, 0.25], ["B", "4c", 0, 0.6824, 0.25]], "relaxed_in": "r²SCAN", "starting_structure": "a calculated one from the Alexandria database"}, "ground_state": {"method": "r²SCAN", "program": "our DFT code", "energy_above_hull_meV_per_atom": 25, "magnetic_order": "none"}, "notes_on_the_results": {"notes": ["Within 1.5 eV of the Fermi level the density of states, per eV and atom and averaged over about 0.1 eV, is highest (1.06) at the lower end of that range. Within 1.5 eV of the Fermi level it is lowest (0.20) at +0.85 eV."]}, "run_times": {"this_property": ["Our DFT code, r²SCAN single point with density of states (10 atoms, 1,452 k-points, 21×21×21 k-mesh for the density of states): 36 s on 16 vCPUs (AMD EPYC)."]}}